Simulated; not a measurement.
{"material": "amorphous Sb₃₅Se₃₈Te₂₇", "nominal_atomic_percent": {"Sb": 35.0, "Se": 38.0, "Te": 27.0}, "how_its_cells_were_made": "A learned potential (a NEP) cooled 6 melts of about 101 atoms (starting temperature 1200 K) at 0.7 to 2.1 K/ps, under 0.3 GPa, and another, PET-MAD, annealed them. VASP, in r²SCAN+rVV10 without spin, then relaxed each glass's atoms and volume at 0 K. The melts were cooled under a load, which was chosen to bring six trial glasses near their measured densities. So fast a quench leaves more disorder than a real glass has, and the composition may really crystallise or unmix.", "remarks": ["Some of these results are doubtful; see the notes after them."], "cell": "Number 1 of 5. One cell's values scatter about the glass's.", "atoms_in_the_cell": {"Sb": 34, "Se": 37, "Te": 26}, "structure": {"method": "A learned potential's quench, last relaxed in r²SCAN+rVV10 by our DFT code.", "cubic_cell_side_angstrom": 14.61, "positions_angstrom": {"Sb": [[13.39, 12.87, 7.66], [0.75, 0.2, 0.02], [11.78, 12.77, 13.79], [3.47, 6.97, 5.49], [8.47, 3.91, 10.73], [4.51, 13.56, 13.1], [0.14, 1.95, 3.81], [8.25, 7.47, 13.91], [9.86, 7.26, 5.21], [12.57, 3.46, 6.64], [0.83, 3.58, 9.96], [8.23, 3.41, 2.42], [4.71, 2.7, 10.77], [0.88, 14.61, 9.96], [1.42, 7.49, 9.97], [9.65, 10.08, 1.99], [12.21, 5.9, 9.94], [5.1, 8.85, 8.98], [1.69, 10.16, 7.6], [5.24, 2.47, 4.91], [9.79, 13.63, 5.53], [8.28, 11.45, 8.49], [5.14, 6.23, 2.09], [1.22, 9.48, 2.15], [0.62, 11.14, 11.87], [4.47, 9.11, 14.38], [8.53, 4.0, 6.57], [12.42, 3.64, 0.67], [12.37, 7.18, 2.35], [8.76, 7.74, 9.63], [12.82, 9.96, 5.24], [0.76, 6.35, 14.52], [7.82, 10.97, 12.29], [7.97, 14.44, 0.29]], "Se": [[4.28, 10.67, 7.4], [2.22, 4.59, 5.18], [9.3, 2.14, 0.42], [6.38, 4.34, 0.84], [2.16, 5.33, 11.31], [9.98, 9.46, 13.98], [7.16, 8.52, 7.08], [11.77, 4.48, 3.19], [11.01, 2.97, 8.87], [1.26, 12.28, 14.16], [0.3, 3.29, 1.09], [3.12, 9.0, 11.14], [6.16, 0.96, 12.81], [6.66, 8.51, 1.17], [13.96, 4.41, 4.2], [9.67, 7.17, 2.45], [0.9, 8.95, 14.21], [10.78, 7.23, 8.07], [3.79, 9.63, 2.29], [12.59, 6.21, 14.38], [3.82, 6.48, 14.48], [6.92, 1.33, 3.29], [13.45, 3.83, 11.81], [3.84, 6.66, 8.02], [6.14, 11.85, 14.31], [0.84, 6.91, 2.5], [6.68, 8.49, 12.09], [12.47, 7.2, 5.25], [1.4, 8.52, 5.46], [12.81, 0.56, 14.0], [6.38, 11.92, 10.25], [9.87, 6.34, 11.57], [9.83, 10.16, 10.17], [14.25, 1.53, 6.52], [6.48, 4.78, 5.07], [7.37, 4.99, 8.65], [2.13, 12.34, 10.1]], "Te": [[3.27, 0.48, 8.34], [3.58, 3.21, 8.15], [12.49, 12.95, 4.98], [1.22, 12.45, 6.09], [7.39, 1.42, 7.03], [9.48, 13.8, 12.52], [10.19, 13.63, 8.43], [4.8, 13.32, 4.87], [7.0, 1.21, 9.86], [6.05, 5.01, 11.71], [13.56, 7.99, 11.36], [12.94, 12.64, 11.13], [2.0, 1.24, 12.31], [12.06, 1.86, 10.94], [6.17, 9.04, 4.78], [10.0, 10.12, 5.35], [9.9, 13.09, 2.02], [13.04, 10.14, 8.15], [12.25, 1.0, 2.68], [14.43, 5.37, 7.92], [3.42, 3.84, 2.99], [4.14, 0.47, 0.92], [2.9, 13.57, 2.89], [12.46, 10.17, 2.03], [10.53, 1.71, 4.74], [6.79, 11.64, 4.0]]}}, "density": {"method": "The volume that VASP's r²SCAN+rVV10 gave after the learned potential's quench.", "known_error": "It was about 4% under the measured density in 32 chalcogenide glasses and films.", "g_per_cm3": 5.53}, "thermal_conductivity": {"method": "Calculated by the harmonic theory of Allen and Feldman, in r²SCAN+rVV10 without spin, by our plane-wave PAW DFT code. That relaxed the cell's atoms again at its volume, to 0.003 eV/Å, and found its force constants by perturbation theory, at 300 eV and Γ. They were interpolated to 4×4×4 wavevectors, with the long-ranged forces of the Born charges. A mode's diffusivity sums its couplings to the others by the heat flux, and we gave that sum's delta function a Gaussian's standard deviation of 0.32 meV, which is four spacings of the lower half of the modes. The modes have Bose–Einstein statistics, and the structure is frozen at every temperature. Anharmonicity, the long free paths of sound waves, any electrons' heat and a film's interfaces are left out.", "known_error": "It usually reads low, and it failed its check on changes. For about 35 chalcogenide glasses and films at room temperature, it gave a median of about 0.75 of the measured value, and 0.6 to 1.15 for eight in ten. Most bulk selenides read about 0.7, as did Ge₂Sb₂Te₅, the best-measured film, while one laboratory's films and two Te-rich glasses mostly read high. It followed the changes among bulk Ge–Ga–Se glasses, but among like tellurides it did worse than assuming none. Other temperatures are unchecked, and many such glasses soften or crystallise below 600 K.", "at_300_k_w_per_m_k": 0.166, "along_x_y_and_z_at_300_k_w_per_m_k": [0.162, 0.164, 0.171], "by_temperature_w_per_m_k": {"100 K": 0.15, "150 K": 0.159, "200 K": 0.163, "250 K": 0.165, "300 K": 0.166, "400 K": 0.167, "500 K": 0.167, "600 K": 0.167}}, "notes_on_the_results": {"remarks": ["1 of the 6 melts showed Bragg peaks at first, and ended amorphous only when cooled again, faster.", "1 of the 6 melts ended with crystallites or stacked layers, and is left out."]}, "run_times": ["r²SCAN+rVV10 relaxation, perturbation theory with a field and Allen–Feldman sums in our DFT code (97 atoms): 1,069 s on 16 vCPUs (AMD EPYC)."]}